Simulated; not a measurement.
{"formula": "NiTiVS4", "space_group": "Imma", "property": "band gap", "method": {"name": "HSE06, without phonons or spin–orbit coupling", "program": "dft", "known_error": "In our tests HSE06 left no gap in two magnets that are measured to have one of about 1 eV or more."}, "notes": ["The calculation keeps the crystal's symmetry, so it could miss a gap that needs orbitals or charges to order, or atoms to pair.", "The remaining notes are on the crystal's structure and ground state.", "Without a U, r²SCAN can turn an insulating sulfide or selenide with moments into a metal, as r²SCAN did GaV₄S₈ in our tests, though most such metals had no gap in HSE06 either.", "r²SCAN can give a metal moments that are too large, or that the real one lacks, and can choose the wrong order."], "caution": "Some of these results are doubtful; see the notes after them.", "structure": {"cell": {"a": 6.95, "b": 7.103, "c": 9.694}, "sites": [["Ni", "4e", 0, 0.25, 0.632], ["Ti", "4a", 0, 0, 0], ["V", "4c", 0.25, 0.25, 0.25], ["S", "8h", 0, 0.0139, 0.2516], ["S", "8i", 0.2411, 0.25, -0.0006]], "relaxed_in": "r²SCAN", "starting_structure": "a calculated one from the Alexandria database"}, "values": {"band_gap_eV": 0.0}, "ground_state": {"method": "r²SCAN", "program": "dft", "energy_above_hull_meV_per_atom": 11, "band_gap_eV": 0.0, "magnetic_order": "ferrimagnetic"}, "notes_on_the_results": {"notes": ["It isn't counted as a half-metal in HSE06: the minority spin has a gap of 0.22 eV, but the Fermi level lies at or beyond its upper edge.", "HSE06's state is the lower of two that were found with the d or f orbitals filled differently, by 2 meV per atom."]}, "run_times": {"this_property": ["HSE06 single point with band energies, 2 runs (14 atoms, 4×4×4 k-mesh, bands at 8 k-points, spin-polarised): 96 s to 2.1 min each on 16 vCPUs (AMD EPYC).", "PBEsol+U single point, 6 runs (14 atoms, 16 k-points, spin-polarised): 10 to 39 s each on 4 vCPUs (AMD EPYC), summing to 2.1 min.", "PBEsol+U search for the lowest filling of the orbitals (14 atoms, 16 k-points, spin-polarised, light settings): 2.8 min on 4 vCPUs (AMD EPYC).", "Together these used 79 vCPU-minutes."]}}